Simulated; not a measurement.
{"molecule": "PdCl2", "what": "How palladium dichloride ionises, takes up an electron and breaks into ions, in the gas", "formula": "Cl2Pd", "about": "Each species is calculated as one molecule in vacuum, in its lowest form found. Molecules are chosen to fill series, and some have never been made.", "series": ["The ions of MCl2, in the gas", "The ions of PdX2, in the gas", "Ions by the loss of Cl from MCl2, in the gas", "Ions by the loss of X from PdX2, in the gas"], "method": {"program": "PySCF 2.15.1, with density fitting. Our own code converges most of its orbitals, by direct minimisation, moves the atoms, and does some of its sums in a faster order.", "structures": "Relaxed in ωB97X-D3(BJ) and def2-TZVP (def2-SVP on C and H past 12 atoms), with core potentials beyond Kr, and with diffuse s and p functions for an anion. Differences of its forces gave the harmonic vibrations. Hirshfeld's charges and spins rest on spherical, spin-restricted Hartree–Fock atoms in their ground configurations, with fractional fillings.", "search": "A neutral's shapes, conformers and spins were searched with the learned potential OrbMol-v2, and then with DFT. Each ion was relaxed in its likely spins, first in def2-SVP, from the neutral's structure, from forms that the potential proposed and, with up to 8 atoms, from stretched and bent ones. It's the lowest form that any start reached, even if its bonds changed. Other isomers weren't searched for, and may lie lower.", "energies": "Differences of single points on those structures, with all electrons and scalar relativity (X2C), in x2c-TZVPPall with diffuse s, p and d functions (on H, x2c-TZVPall with a diffuse s). Each electronic state is the lowest found in ωB97X-D3(BJ), and the other methods start from it. Open shells are unrestricted, and so is a singlet where that was found to lower it. The main method is ωB97M-V, whose VV10 term is added after convergence, and B2GP-PLYP is a double hybrid. Each species has the spin that is lowest in ωB97M-V, unless all three other functionals put another lower. PBE0, and r²SCAN more so, tend to spread a hole or an extra electron too widely, which makes such ions too stable. An anion counts only if it holds its electron, in ωB97M-V and at its own structure, since the energy of one that doesn't depends on the basis.", "CCSD(T)": "On BHandHLYP's determinant of the same state, in x2c-QZVPPall with diffuse s to f functions (on H, x2c-TZVPPall with diffuse s and p). The empty orbitals are cut to the natural ones with fillings over about 10⁻⁴, and MP2 adds the rest. The valence is correlated, with the outer core of groups 1 to 12 and the filled d shell of groups 13 and 14. It isn't extrapolated to a complete basis.", "shared_terms": "Every method's value includes the same spin–orbit shift, from two-component X2C with Boettger's screening, in a split-valence basis, with 30% exact and 70% non-collinear Slater exchange, whose spin part is scaled where a transition metal's spin would otherwise change. In tests that scaling itself lowered a state by up to 0.14 eV (2% of an ionisation energy), and which states had it isn't recorded. The shift can also miss much of a degenerate level's lowering, which matters most in small radicals of heavy metals. Adiabatic values and thresholds are for 0 K, with the same unscaled zero-point energies. Vertical ones have none. An affinity is positive where the anion lies below the neutral.", "neutrals_whose_search_was_refined_in_PBE0-D3(BJ)_in_dft": ["PdCl2", "PdCl"]}, "checks_against_measurements": ["On 24 measured vertical ionisation energies of transition metals' compounds (d⁰ and d¹⁰ halides and oxides, metallocenes and two carbonyls), ωB97M-V is off by a mean of 0.22 eV (2.3%), which passes the limit of 5% that was set beforehand, as do its trends. It had no case like this one, so this counts as unchecked.", "On 23 measured adiabatic ionisation energies of transition metals' compounds (small oxides, carbonyls, Cp compounds and three monofluorides), ωB97M-V is off by a mean of 0.22 eV (2.9%), which passes the limit of 5% that was set beforehand, as do its trends. It had no case like this one, so this counts as unchecked.", "On 36 measured adiabatic electron affinities of transition metals' compounds (mostly oxides and carbonyls, with only two halides), ωB97M-V is off by a mean of 0.20 eV (9.8%), which passes the limit of 12% that was set beforehand, as do its trends. It had no case like this one, so this counts as unchecked.", "On 14 measured vertical detachment energies (two thirds of them of metal halides' closed-shell anions), ωB97M-V is off by a mean of 0.13 eV (2.7%), but that is too few to judge. It gave no value for 1 more. Its mean signed error is -2.0%, and its largest is 0.22 eV. Its differences between related molecules are 17% off, and 5 of the 5 that are clearly not zero have the right sign. The other methods' mean errors are PBE0-D3(BJ) 11.1% on 14, r²SCAN-D4 15.0% on 14, B2GP-PLYP-D3(BJ) 5.4% on 14, CCSD(T) 1.2% on 14.", "On 16 measured thresholds of dissociative ionisation (of halomethanes, three hydrides and three carbonyls), ωB97M-V is off by a mean of 0.25 eV (2.1%), which passes the limit of 3% that was set beforehand, as do its trends. It had no case like this one, so this counts as unchecked.", "Vertical affinities and the other thresholds have no check of their own."], "check_of_the_search": "120 of these molecules, of up to 25 atoms, were drawn at random and calculated again from other starts, with twice the search. Of 63 main-group ones, 59 kept their ionisation energies and adiabatic affinity within 0.05 eV (about 0.5% of an ionisation energy), and in 1 a value changed by over 0.2 eV or only one search found the ion. Of 57 with a transition metal, 54 kept their ionisation energies and adiabatic affinity within 0.05 eV (about 0.5% of an ionisation energy), and in none a value changed by over 0.2 eV or only one search found the ion.", "check_in_a_second_code": "Psi4 1.11 repeated ωB97M-V's single points for 56 small molecules drawn at random, from its own first guess and with no search for the electronic state. Of 99 adiabatic ionisation energies and affinities, 88 agree within 0.02 eV (about 0.2% of an ionisation energy, or 1% of an affinity), and 9 differ by over 0.1 eV. In 8 of those Psi4's total energies are the higher, as they would be if it stopped in a higher state. The median difference is 0.3 meV. ", "doubts": ["Some of these results are doubtful; see the notes after them."], "ionisation": {"vertical_ionisation_energy": {"eV": {"ωB97M-V": 10.62, "PBE0-D3(BJ)": 10.38, "r²SCAN-D4": 10.05, "B2GP-PLYP-D3(BJ)": 10.65, "CCSD(T)": 10.6}, "agreement": "They agree on its sign, and span 0.60 eV (6% of ωB97M-V's).", "of_which_eV": {"spin–orbit": 0.09}}, "adiabatic_ionisation_energy": {"eV": {"ωB97M-V": 10.61, "PBE0-D3(BJ)": 10.34, "r²SCAN-D4": 10.03, "B2GP-PLYP-D3(BJ)": 10.62, "CCSD(T)": 10.57}, "agreement": "They agree on its sign, and span 0.59 eV (6% of ωB97M-V's).", "of_which_eV": {"zero-point": 0.0, "spin–orbit": 0.09}}, "the_ion's_relaxation_from_the_neutral's_structure_in_ωB97M-V_eV": -0.01, "the_orbital_that_is_emptied_in_ωB97M-V": {"percent_on": {"Cl 3p": 72, "Pd 4d": 27}, "rms_radius_Å": 2.1, "without_that_electron_it_is_a": "quartet"}}, "attachment": {"vertical_electron_affinity": {"eV": {"ωB97M-V": 4.04, "PBE0-D3(BJ)": 3.78, "r²SCAN-D4": 3.6, "B2GP-PLYP-D3(BJ)": 4.05, "CCSD(T)": 4.04}, "agreement": "They agree on its sign, and span 0.45 eV (11% of ωB97M-V's).", "of_which_eV": {"spin–orbit": 0.0}}, "adiabatic_electron_affinity": {"eV": {"ωB97M-V": 4.23, "PBE0-D3(BJ)": 3.91, "r²SCAN-D4": 3.69, "B2GP-PLYP-D3(BJ)": 4.19, "CCSD(T)": 4.17}, "agreement": "They agree on its sign, and span 0.54 eV (13% of ωB97M-V's).", "of_which_eV": {"zero-point": 0.0, "spin–orbit": -0.02}}, "anion's_vertical_detachment_energy": {"eV": {"ωB97M-V": 4.47, "PBE0-D3(BJ)": 4.16, "r²SCAN-D4": 3.9, "B2GP-PLYP-D3(BJ)": 4.49, "CCSD(T)": 4.45}, "agreement": "They agree on its sign, and span 0.59 eV (13% of ωB97M-V's).", "of_which_eV": {"spin–orbit": 0.01}}, "the_ion's_relaxation_from_the_neutral's_structure_in_ωB97M-V_eV": -0.21, "the_extra_electron's_orbital_in_the_relaxed_anion_in_ωB97M-V": {"percent_on": {"Pd 4d": 56, "Cl 3p": 43}, "rms_radius_Å": 1.9, "without_that_electron_it_is_a": "triplet"}}, "breaking": {"a_threshold_is": "The least energy that an electron has to bring, for two parts at rest in their lowest forms. An ion can appear later than that, since no barrier or rate of breaking is calculated, and attachment happens only at the molecule's resonances, which aren't calculated either. A negative threshold means that the step gives out energy. To break a bond into neutrals or an ion pair, an electron usually has to excite the molecule first, which can take several eV more than the energy given. Only the breaks that are listed were calculated, and another, such as one within a ligand or the loss of H2 or HX, may need less.", "breaks": [{"parts": [{"species": "PdCl", "name": "palladium monochloride", "spins": {"PdCl": "doublet", "PdCl⁺": "triplet", "PdCl⁻": "singlet"}, "in_ωB97M-V_eV": {"adiabatic ionisation energy": 9.8, "adiabatic electron affinity": 1.92}}, {"species": "Cl", "name": "chlorine atom", "spins": {"Cl": "doublet", "Cl⁺": "triplet", "Cl⁻": "singlet"}, "in_ωB97M-V_eV": {"adiabatic ionisation energy": 12.99, "adiabatic electron affinity": 3.59}}], "thresholds": [{"bond dissociation energy at 0 K": "PdCl2 → PdCl + Cl", "eV": {"ωB97M-V": 2.08, "PBE0-D3(BJ)": 2.37, "r²SCAN-D4": 2.73, "B2GP-PLYP-D3(BJ)": 2.11, "CCSD(T)": 2.19}, "agreement": "They agree on its sign, and span 0.65 eV (31% of ωB97M-V's).", "of_which_eV": {"zero-point": -0.03, "spin–orbit": 0.03}}, {"dissociative ionisation": "e⁻ + PdCl2 → PdCl⁺ + Cl + 2 e⁻", "eV": {"ωB97M-V": 11.88, "PBE0-D3(BJ)": 12.04, "r²SCAN-D4": 12.27, "B2GP-PLYP-D3(BJ)": 11.96, "CCSD(T)": 11.96}, "agreement": "They agree on its sign, and span 0.39 eV (3% of ωB97M-V's).", "of_which_eV": {"zero-point": -0.03, "spin–orbit": 0.01}, "dissociation_energy_of_PdCl2⁺_into_these_in_ωB97M-V_eV": 1.27}, {"dissociative ionisation": "e⁻ + PdCl2 → PdCl + Cl⁺ + 2 e⁻", "eV": {"ωB97M-V": 15.06, "PBE0-D3(BJ)": 15.34, "r²SCAN-D4": 15.76, "B2GP-PLYP-D3(BJ)": 15.0, "CCSD(T)": 15.09}, "agreement": "They agree on its sign, and span 0.76 eV (5% of ωB97M-V's).", "of_which_eV": {"zero-point": -0.03, "spin–orbit": 0.05}, "dissociation_energy_of_PdCl2⁺_into_these_in_ωB97M-V_eV": 4.45}, {"dissociative attachment": "e⁻ + PdCl2 → PdCl⁻ + Cl", "eV": {"ωB97M-V": 0.16, "PBE0-D3(BJ)": 0.48, "r²SCAN-D4": 0.74, "B2GP-PLYP-D3(BJ)": -0.01, "CCSD(T)": 0.11}, "agreement": "They leave its sign open, as one is within 0.05 eV of zero, and span 0.75 eV (469% of ωB97M-V's).", "of_which_eV": {"zero-point": -0.04, "spin–orbit": 0.08}, "dissociation_energy_of_PdCl2⁻_into_these_in_ωB97M-V_eV": 4.39}, {"dissociative attachment": "e⁻ + PdCl2 → PdCl + Cl⁻", "eV": {"ωB97M-V": -1.51, "PBE0-D3(BJ)": -1.15, "r²SCAN-D4": -0.84, "B2GP-PLYP-D3(BJ)": -1.4, "CCSD(T)": -1.34}, "agreement": "They agree on its sign, and span 0.67 eV (44% of ωB97M-V's).", "of_which_eV": {"zero-point": -0.03, "spin–orbit": 0.07}, "dissociation_energy_of_PdCl2⁻_into_these_in_ωB97M-V_eV": 2.72}, {"ion pair": "e⁻ + PdCl2 → PdCl⁺ + Cl⁻ + e⁻", "eV": {"ωB97M-V": 8.29, "PBE0-D3(BJ)": 8.52, "r²SCAN-D4": 8.7, "B2GP-PLYP-D3(BJ)": 8.45, "CCSD(T)": 8.44}, "agreement": "They agree on its sign, and span 0.41 eV (5% of ωB97M-V's).", "of_which_eV": {"zero-point": -0.03, "spin–orbit": 0.05}}]}], "notes": ["In ωB97M-V the lowest dissociative ionisation here is e⁻ + PdCl2 → PdCl⁺ + Cl + 2 e⁻, at 11.88 eV. It's the lowest in the other methods too.", "In ωB97M-V the lowest dissociative attachment here is e⁻ + PdCl2 → PdCl + Cl⁻, at -1.51 eV. It's the lowest in the other methods too."]}, "structures": [{"species": "PdCl2", "spin": "triplet", "⟨S²⟩_in_ωB97M-V": 2.01, "spins_relaxed": ["singlet", "triplet"], "electronic_energies_of_other_low_spins_over_this_one_eV": {"singlet": {"ωB97M-V": 0.19, "PBE0-D3(BJ)": 0.14, "r²SCAN-D4": 0.1, "B2GP-PLYP-D3(BJ)": 0.14, "note": "This is a mixture of spins (⟨S²⟩ is 1.01 in ωB97M-V), so the pure singlet's gap may differ much. It's probably about twice as large."}}, "in_ωB97X-D3(BJ)": {"parts": [{"part": "Pd", "count": 1, "Hirshfeld_charge_e": 0.69, "Hirshfeld_spin": 1.41}, {"part": "Cl", "count": 2, "distances_Å": {"Pd–Cl": 2.208}, "Hirshfeld_charge_e": -0.35, "Hirshfeld_spin": 0.29}], "angles_degrees": {"Cl–Pd–Cl": [180]}, "zero_point_energy_eV": 0.053, "harmonic_wavenumbers_cm⁻¹": "20i 60 360 429", "atoms_Å": "Pd 0.000 0.000 0.000; Cl 2.065 -0.187 0.758; Cl -2.065 0.188 -0.758"}}, {"species": "PdCl2⁺", "spin": "quartet", "⟨S²⟩_in_ωB97M-V": 3.76, "spins_relaxed": ["doublet", "quartet"], "electronic_energies_of_other_low_spins_over_this_one_eV": {"doublet": {"ωB97M-V": 0.19, "PBE0-D3(BJ)": 0.31, "r²SCAN-D4": 0.34, "B2GP-PLYP-D3(BJ)": 0.19, "note": "This is a mixture of spins (⟨S²⟩ is 1.76 in ωB97M-V), so the pure doublet's gap may differ much."}}, "starts_relaxed": {"by the learned potential": 36, "by DFT": 12}, "in_ωB97X-D3(BJ)": {"parts": [{"part": "Pd", "count": 1, "Hirshfeld_charge_e": 0.82, "Hirshfeld_spin": 1.42}, {"part": "Cl", "count": 2, "distances_Å": {"Pd–Cl": 2.186}, "Hirshfeld_charge_e": 0.09, "Hirshfeld_spin": 0.79}], "angles_degrees": {"Cl–Pd–Cl": [180]}, "zero_point_energy_eV": 0.049, "harmonic_wavenumbers_cm⁻¹": "75 75 291 357", "atoms_Å": "Pd 0.000 0.000 0.000; Cl 2.047 -0.163 0.750; Cl -2.047 0.162 -0.750"}}, {"species": "PdCl2⁻", "spin": "doublet", "⟨S²⟩_in_ωB97M-V": 0.75, "starts_relaxed": {"by the learned potential": 20, "by DFT": 6}, "in_ωB97X-D3(BJ)": {"parts": [{"part": "Pd", "count": 1, "Hirshfeld_charge_e": 0.33, "Hirshfeld_spin": 0.92}, {"part": "Cl", "count": 2, "distances_Å": {"Pd–Cl": 2.338}, "Hirshfeld_charge_e": -0.66, "Hirshfeld_spin": 0.04}], "angles_degrees": {"Cl–Pd–Cl": [180]}, "zero_point_energy_eV": 0.049, "harmonic_wavenumbers_cm⁻¹": "97 98 271 321", "atoms_Å": "Pd 0.000 0.000 0.000; Cl 2.175 -0.184 0.840; Cl -2.173 0.183 -0.844"}}], "notes_on_the_results": {"doubts": ["In r²SCAN-D4, PdCl2⁻ at the neutral's structure slid away from the electronic state that it started in."]}, "run_times": ["ωB97X-D3(BJ) relaxations of a neutral species, with its vibrations, and its single points in four functionals and with spin–orbit coupling, and its ions at that structure, its Hartree–Fock orbitals and its dipole in small fields, in PySCF, 3 runs (1 to 3 atoms): 20 to 638 s each on 4 vCPUs (AMD EPYC).", "CCSD(T) in a quadruple-zeta basis, in PySCF, 9 runs (2 to 3 atoms): 80 to 492 s each on 8 vCPUs (AMD EPYC).", "search over the ions' shapes, conformers and spins, with the learned potential OrbMol-v2 (3 atoms): 22 s on 4 vCPUs (AMD EPYC).", "ωB97X-D3(BJ) relaxations of a cation, with its vibrations, and its single points in four functionals and with spin–orbit coupling, in PySCF, 3 runs (1 to 3 atoms): 14 to 401 s each on 4 vCPUs (AMD EPYC).", "ωB97X-D3(BJ) relaxations of an anion, with its vibrations, and its single points in four functionals and with spin–orbit coupling, in PySCF, 3 runs (1 to 3 atoms): 13 to 400 s each on 4 vCPUs (AMD EPYC).", "CCSD(T) in a quadruple-zeta basis, in PySCF, 3 runs (1 atoms): 6 to 10 s each on 4 vCPUs (AMD EPYC)."]}